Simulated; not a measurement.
{"formula": "K3Sc2USe6", "space_group": "C2/m", "property": "band gap", "method": {"name": "HSE06, without phonons or spin–orbit coupling", "program": "dft", "known_error": "We have no test on such magnets, and in our tests on four magnetic dioxides of actinides HSE06 missed the measured gap by 0.3 eV on average."}, "notes": ["Whether the gap is direct is judged in the zone of the magnetic cell, which is twice as large as the crystal's primitive cell and folds its bands.", "HSE06 with spin–orbit coupling isn't set up here for magnets.", "Spin–orbit coupling, which is left out, splits a partly filled f shell, and may change this gap markedly.", "The remaining notes are on the crystal's structure and ground state.", "A partly filled 5f shell has several states in r²SCAN, and a calculation can end in one that is up to 0.1 eV per atom above the lowest, with another gap and another ranking of the magnetic orders.", "The ground state's moments on uranium are the spins alone, without the orbital moments that spin–orbit coupling brings. The real moments on uranium, and their order, may be quite different, or they may vanish.", "r²SCAN puts the filled 5f levels of uranium too high and the empty ones too low, so the real gap may be much wider than r²SCAN's.", "r²SCAN+rVV10 can choose the wrong magnetic order, or give one to a crystal that really has none."], "caution": "The crystal's structure or ground state is in some doubt; see the notes after the results.", "structure": {"cell": {"a": 7.081, "b": 12.268, "c": 7.906, "beta": 107.45}, "sites": [["K", "2a", 0, 0, 0], ["K", "4g", 0, 0.3373, 0], ["Sc", "4h", 0, 0.1672, 0.5], ["U", "2d", 0, 0.5, 0.5], ["Se", "4i", 0.2159, 0, 0.7015], ["Se", "8j", 0.2435, 0.3243, 0.7028]], "relaxed_in": "r²SCAN+rVV10", "starting_structure": "a calculated one from the Alexandria database"}, "values": {"band_gap_eV": 1.12, "gap_type": "indirect, but nearly direct", "least_direct_gap_eV": 1.14, "band_gap_with_spin_orbit_eV": null}, "ground_state": {"method": "r²SCAN+rVV10", "program": "dft", "energy_above_hull_meV_per_atom": 13, "band_gap_eV": 0.29, "magnetic_order": "antiferromagnetic", "kind_of_order_is_decided_in_this_method": false}, "notes_on_the_results": {"notes": ["The remaining notes are on the crystal's structure and ground state.", "The magnetic order is undecided, since the lowest states are too close to rank with confidence.", "The gap depends on the order: in r²SCAN+rVV10 and on the same k-points, another state, with a net moment of 3.0 μB per formula unit, has no gap."]}, "run_times": {"this_property": ["HSE06 single point with band energies, 2 runs (24 atoms, 12 k-points, bands at 7 k-points, spin-polarised): 49 to 55 min each on 32 vCPUs (Intel Xeon).", "PBEsol+U single point, 2 runs (24 atoms, 4 k-points, spin-polarised): 40 s to 6.1 min each on 4 vCPUs (Intel Xeon).", "PBEsol+U search for the lowest filling of the orbitals (24 atoms, 4 k-points, spin-polarised, light settings): 17 min on 4 vCPUs (Intel Xeon).", "Together these used 57 vCPU-hours."]}}